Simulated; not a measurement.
{"formula": "Sc4GeTeSe2", "space_group": "P2/m", "property": "band gap", "method": {"name": "HSE06, without phonons or spin–orbit coupling, but for the values that name the coupling", "program": "dft", "known_error": "In our tests HSE06 closed several narrow gaps, of up to 0.3 eV, and an optical one of 0.75 eV. A zero can also be false where the real crystal has a lower symmetry."}, "notes": ["The calculation keeps the crystal's symmetry, so it could miss a gap that needs orbitals or charges to order, or atoms to pair."], "structure": {"cell": {"a": 6.821, "b": 3.934, "c": 6.917, "beta": 109.28}, "sites": [["Sc", "2m", 0.2591, 0, 0.7789], ["Sc", "2n", 0.2431, 0.5, 0.229], ["Ge", "1a", 0, 0, 0], ["Te", "1f", 0, 0.5, 0.5], ["Se", "1e", 0.5, 0.5, 0], ["Se", "1g", 0.5, 0, 0.5]], "relaxed_in": "r²SCAN", "starting_structure": "a calculated one from the Alexandria database"}, "values": {"band_gap_eV": 0.0, "band_gap_with_spin_orbit_eV": 0.0}, "ground_state": {"method": "r²SCAN", "program": "dft", "energy_above_hull_meV_per_atom": 37, "band_gap_eV": 0.0, "band_gap_with_spin_orbit_eV": 0.0, "magnetic_order": "none"}, "notes_on_the_results": {"notes": ["When HSE06 is made self-consistent with spin–orbit coupling, there is still no gap."]}, "run_times": {"this_property": ["HSE06 single point with band energies (8 atoms, 96 k-points, bands at 7 k-points): 25 s on 16 vCPUs (AMD EPYC).", "r²SCAN+SOC single point with band energies (8 atoms, 144 k-points, with a search for the band edges over many further k-points): 20 s on 16 vCPUs (AMD EPYC).", "HSE06+SOC single point with band energies (8 atoms, 96 k-points, bands at 1 k-point): 2.1 min on 32 vCPUs (AMD EPYC).", "Together these used 79 vCPU-minutes."]}}